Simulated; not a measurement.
{"formula": "FeSb3(PO4)6", "space_group": "R3", "property": "effective masses", "method": {"name": "r²SCAN+U without spin–orbit coupling or phonons, as the bare bands' conductivity masses, averaged over each edge's carriers at 300 K", "program": "The DFT code and BoltzTraP2 26.3.1"}, "notes": ["A carrier's mass is the harmonic mean over directions.", "The distance to the next band is the least at one k-point, among the states within 0.1 eV of the edge.", "A density-of-states mass is that of one band with both spins which would hold as many carriers.", "The moments are held in their order, which a real crystal may have lost at 300 K. Another order, even of nearly the same energy, can halve or double a heavy mass.", "These masses can depend strongly on the U, and with the same U two codes differed by a quarter in one of our tests. Real carriers in such a crystal may hop as small polarons, which are left out.", "Coordinates of k are in the reciprocal axes of the conventional cell.", "The remaining notes are on the crystal's structure and ground state.", "In our tests on oxides, the gap in r²SCAN with a U missed measured ones by 0.5 eV on average, and was about as often too wide as too narrow.", "r²SCAN+U can choose the wrong magnetic order, or give one to a crystal that really has none."], "caution": "Some of these results are doubtful; see the notes after them.", "values": {"electron_mass_mₑ": 18, "electron_masses_by_direction_mₑ": {"in the ab plane": 17, "along c": 21}, "electron_density_of_states_mass_mₑ": 8.5, "effective_density_of_conduction_states_at_300_K_per_cm3": 6.2e+20, "conduction_bottom_at": "Γ", "distance_to_the_next_conduction_band_of_its_spin_eV": 0.0, "distance_to_the_conduction_bottom_of_the_other_spin_eV": 0.11, "hole_mass_mₑ": 11, "hole_masses_by_direction_mₑ": {"in the ab plane": 19, "along c": 5.6}, "hole_density_of_states_mass_mₑ": 10, "effective_density_of_valence_states_at_300_K_per_cm3": 8.5e+20, "valence_top_at": "near k = (0, 0, 0.71)", "distance_to_the_next_valence_band_of_its_spin_eV": 0.0, "distance_to_the_valence_top_of_the_other_spin_eV": 0.01}, "structure": {"cell": {"a": 8.29, "c": 22.41}, "sites": [["Fe", "3a", 0, 0, -0.0006], ["Sb", "3a", 0, 0, 0.2087], ["Sb", "3a", 0, 0, 0.5079], ["Sb", "3a", 0, 0, 0.715], ["P", "9b", 0.0418, 0.6669, 0.2743], ["P", "9b", 0.0488, 0.3788, 0.7743], ["O", "9b", 0.0084, 0.2006, 0.0504], ["O", "9b", 0.0371, 0.8288, 0.9477], ["O", "9b", 0.0805, 0.8597, 0.5582], ["O", "9b", 0.0925, 0.8692, 0.2583], ["O", "9b", 0.1489, 0.6881, 0.3329], ["O", "9b", 0.1669, 0.4689, 0.4365], ["O", "9b", 0.193, 0.4421, 0.826], ["O", "9b", 0.1929, 0.4462, 0.1246]], "relaxed_in": "r²SCAN+U (U = 2.5 eV on Fe)", "starting_structure": "a calculated one from the Alexandria database"}, "ground_state": {"method": "r²SCAN+U", "program": "dft", "energy_above_hull_meV_per_atom": 0, "magnetic_order": "ferromagnetic", "kind_of_order_is_decided_in_this_method": false}, "notes_on_the_results": {"notes": ["The remaining notes are on the crystal's structure and ground state.", "The magnetic order is undecided, since the lowest states are too close to rank with confidence. The spins lie 8.3 Å or more apart and hardly couple, so they would be paramagnetic at all but the lowest temperatures."], "on_the_method": {"known_error": "We have no test on magnets or on bands as narrow as its electrons' and holes', whose masses depend strongly on the functional and the U, and whose real carriers often hop as small polarons."}}, "run_times": {"this_property": ["r²SCAN+U single point with band energies, 6 runs (34 atoms, 108 k-points, spin-polarised): from 22 s (bands at 1 k-point) to 4.5 min (bands at 320 k-points) on 16 vCPUs (AMD EPYC), summing to 14 min.", "BoltzTraP2, band interpolation and Boltzmann transport (34 atoms, 17 bands, 251 irreducible k-points): 8 s on 4 vCPUs (AMD EPYC).", "Together these used 3.8 vCPU-hours."]}}